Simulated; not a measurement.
{"material": "an amorphous solid of 57.7% PbO, 19.4% Bi₂O₃, 22.9% SiO₂ by moles", "nominal_atomic_percent": {"Bi": 13.8, "O": 57.52, "Pb": 20.54, "Si": 8.14}, "how_its_cells_were_made": "The learned potential PET-MAD-S 1.6 cooled 6 melts of about 101 atoms (starting temperature 3900 to 4400 K) at 86 to 97 K/ps, with its pressure corrected to DFT's, to 45% of their starting temperature, and then to 300 K in a few ps. VASP, in r²SCAN+rVV10 without spin, then relaxed each glass's atoms and volume at 0 K. Springs kept the hot anions from pairing. So fast a quench leaves more disorder than a real glass has, and the composition may really crystallise or unmix.", "cell": "Number 6 of 6. One cell's values scatter about the glass's.", "atoms_in_the_cell": {"Bi": 14, "O": 58, "Pb": 21, "Si": 8}, "structure": {"method": "A learned potential's quench, last relaxed in r²SCAN+rVV10 by our DFT code.", "cubic_cell_side_angstrom": 12.203, "positions_angstrom": {"Bi": [[10.14, 4.7, 10.9], [0.64, 5.08, 6.97], [5.7, 9.73, 3.53], [1.16, 1.77, 2.34], [1.52, 12.07, 8.05], [0.9, 2.83, 10.84], [10.37, 11.34, 6.79], [10.5, 10.67, 2.57], [3.7, 6.83, 9.01], [9.91, 7.06, 8.18], [6.75, 11.13, 12.12], [10.63, 1.78, 4.28], [4.03, 2.44, 8.17], [3.49, 12.02, 4.99]], "O": [[9.54, 9.81, 8.02], [6.43, 5.7, 6.06], [4.89, 10.42, 5.37], [5.18, 0.23, 0.87], [0.07, 3.35, 5.6], [8.82, 1.33, 5.22], [11.05, 2.95, 10.1], [7.9, 7.06, 9.27], [5.62, 2.87, 6.78], [2.44, 3.18, 6.76], [1.71, 10.3, 6.4], [5.19, 10.53, 10.89], [0.57, 8.04, 10.78], [8.96, 0.28, 8.11], [5.86, 1.07, 8.89], [1.71, 5.59, 5.29], [2.68, 11.24, 0.45], [4.22, 8.25, 3.13], [0.47, 1.31, 0.02], [12.04, 10.62, 1.19], [1.44, 6.47, 0.66], [1.89, 6.95, 7.73], [5.99, 2.73, 10.89], [6.4, 9.07, 8.44], [1.69, 1.62, 9.36], [7.71, 0.62, 10.74], [3.11, 1.33, 1.79], [11.44, 9.46, 5.76], [2.47, 6.1, 10.56], [5.13, 1.1, 4.54], [10.11, 0.57, 2.48], [9.29, 5.02, 8.27], [11.18, 6.31, 6.42], [6.95, 3.18, 3.85], [7.75, 9.19, 10.82], [7.74, 2.09, 1.36], [8.97, 10.11, 1.26], [7.98, 2.8, 9.19], [5.7, 6.07, 3.54], [0.73, 10.8, 3.9], [1.34, 8.38, 4.54], [3.12, 5.85, 2.9], [12.14, 5.42, 10.89], [3.19, 8.82, 9.27], [3.68, 0.63, 7.17], [8.26, 5.96, 4.17], [8.82, 7.6, 6.49], [4.82, 6.54, 1.07], [11.6, 11.71, 8.44], [6.17, 9.21, 1.04], [9.83, 3.56, 3.58], [5.58, 7.56, 10.45], [10.06, 3.64, 0.48], [6.73, 8.14, 4.75], [0.8, 1.0, 6.46], [2.09, 2.05, 4.37], [1.39, 3.75, 1.92], [3.81, 11.06, 2.73]], "Pb": [[4.76, 3.39, 4.68], [0.92, 8.79, 8.68], [3.01, 7.37, 5.57], [10.31, 7.47, 4.8], [0.84, 5.57, 3.13], [5.59, 2.55, 0.8], [7.28, 0.97, 3.4], [7.59, 9.46, 6.59], [9.9, 2.43, 8.08], [4.28, 8.63, 12.05], [8.32, 4.29, 2.08], [4.66, 10.58, 8.78], [9.55, 11.17, 9.84], [3.11, 4.94, 0.65], [6.59, 0.77, 6.71], [8.35, 4.01, 5.42], [0.75, 11.38, 11.54], [9.64, 1.42, 0.28], [1.77, 9.52, 2.27], [7.02, 4.99, 8.38], [8.1, 8.18, 0.68]], "Si": [[1.03, 6.6, 11.29], [3.69, 12.05, 1.42], [6.8, 6.5, 4.7], [1.39, 2.39, 5.79], [6.9, 8.24, 9.78], [4.49, 6.7, 2.64], [6.91, 1.78, 9.94], [0.74, 9.78, 5.19]]}}, "density": {"method": "The volume that VASP's r²SCAN+rVV10 gave after the learned potential's quench.", "known_error": "It was 4% from the measured density (root mean square) in 45 oxide glasses and dense films.", "g_per_cm3": 7.7}, "thermal_conductivity": {"method": "Calculated by the harmonic theory of Allen and Feldman, in r²SCAN+rVV10 without spin, by our plane-wave PAW DFT code. That relaxed the cell's atoms again at its volume, to 0.003 eV/Å, and found its force constants by perturbation theory, at 500 eV and Γ. They were interpolated to 4×4×4 wavevectors, with the long-ranged forces of the Born charges. A mode's diffusivity sums its couplings to the others by the heat flux, and we gave that sum's delta function a Gaussian's standard deviation of 0.75 meV, which is four spacings of the lower half of the modes. The modes have Bose–Einstein statistics, and the structure is frozen at every temperature. Anharmonicity, the long free paths of sound waves, any electrons' heat and a film's interfaces are left out.", "known_error": "It usually reads low, and it failed its check on films. For about 55 bulk oxide glasses at room temperature, it gave a median 0.8 of the measured value, and 0.65 to 1.1 for eight in ten. About a quarter of those were measured as diffusivities, which we multiplied by our own heat capacities. For 19 oxide and nitride films the median was 0.8 too, but that range was 0.5 to 1.6, and it predicted the changes between one laboratory's films no better than assuming none. In–Zn and In–Ga–Zn oxides read 0.45 to 0.75, and no oxide of Hf or Zr could be checked. Other temperatures are nearly unchecked, and the cold values can be much lower still, as Si₃N₄'s was at 100 K.", "cautions": ["Some of these results are doubtful; see the notes after them."], "at_300_k_w_per_m_k": 0.37, "along_x_y_and_z_at_300_k_w_per_m_k": [0.36, 0.377, 0.374], "by_temperature_w_per_m_k": {"100 K": 0.23, "150 K": 0.286, "200 K": 0.325, "250 K": 0.352, "300 K": 0.37, "400 K": 0.393, "500 K": 0.405, "600 K": 0.413}, "notes_on_the_results": {"cautions": ["In this cell, some interpolated modes away from Γ are imaginary, and are left out."]}}, "dielectric_response": {"method": "Perturbation theory in r²SCAN+rVV10 by our DFT code, on a shifted 2×2×2 mesh, with the ions' part from the harmonic modes at Γ. One soft mode can dominate that part in a cell.", "known_error": "These weren't themselves checked against measurements. In 356 oxide cells both constants were a median 2% above those of a method in VASP, whose static constant erred by about 25% against measured oxides. That one was 1.6 to 1.8 times too high for five of nine films with much La or Zr, and only 0.4 to 0.6 of the four highest measured constants, those of Nb₂O₅, SrTa₂O₆, LaLuO₃ and a bismuth borate.", "electronic_dielectric_constant": 4.73, "static_dielectric_constant": 21.3, "mean_born_charges_e": {"Bi": 3.73, "O": -2.42, "Pb": 2.89, "Si": 3.47}}, "run_times": ["r²SCAN+rVV10 relaxation, perturbation theory with a field and Allen–Feldman sums in our DFT code (101 atoms): 848 s on 16 vCPUs (AMD EPYC)."]}